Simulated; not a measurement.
{"formula": "RbH2PO3", "space_group": "P2_1/c", "property": "point defect", "of": {"defect": "Ba on Rb's site", "site": ["Rb", "4e", 0.0531, 0.0192, 0.2305]}, "method": {"name": "r²SCAN supercell at one k-point, searched from several starting structures in PBEsol, relaxed in VASP, given its energies by single points in our DFT code, corrected for its size, and set against HSE06's band edges", "program": "VASP 6.6.1 for the supercells' structures, with our DFT code for their energies, our DFT code for the band edges and the permittivity, and pydefect 0.10.1 for the correction", "known_error": "Twenty donors' levels were 0.15 eV from measured ones on average, but the seven deeper than 0.1 eV were 0.4 off and the worst 1.4; formation energies were 0.5 eV off for Schottky and Frenkel pairs, nearly all in halides, and a like calculation of neutral oxygen vacancies was 0.8 eV off. All those tests but the oxygen vacancies' had VASP's energies for the supercells, and not our DFT code's. The cells weren't relaxed again in our DFT code, which would usually change the energies only slightly. A capture's relaxation and emission peak are more sensitive to that."}, "notes": ["The remaining notes are on the crystal's structure and ground state.", "The gap in r²SCAN is typically 20 to 30% too narrow, by our tests."], "caution": "Some of these results are doubtful; see the notes after them.", "structure": {"cell": {"a": 7.547, "b": 8.695, "c": 12.535, "beta": 102.59}, "sites": [["Rb", "4e", 0.0531, 0.0192, 0.2305], ["Rb", "4e", 0.3992, 0.2408, 0.4875], ["H", "4e", 0.1945, 0.5906, 0.0187], ["H", "4e", 0.2676, 0.5916, 0.5487], ["H", "4e", 0.2357, 0.1505, 0.6931], ["H", "4e", 0.3704, 0.6384, 0.2444], ["P", "4e", 0.0719, 0.715, 0.0027], ["P", "4e", 0.4738, 0.5022, 0.2529], ["O", "4e", -0.0008, 0.7368, 0.1036], ["O", "4e", 0.062, 0.1891, 0.604], ["O", "4e", 0.1943, 0.6436, 0.4815], ["O", "4e", 0.3297, 0.1291, 0.7612], ["O", "4e", 0.395, 0.0052, 0.1374], ["O", "4e", 0.4497, 0.5149, 0.847]], "relaxed_in": "r²SCAN", "starting_structure": "a measured one from the Crystallography Open Database"}, "values": {"host_band_gap_eV": 8.1, "stable_charges": [1, 0, -1], "transition_levels": [{"charges": "+1/0", "above_valence_band_eV": 5.23, "below_conduction_band_eV": 2.87, "kind": "electron localised at the defect"}, {"charges": "0/-1", "above_valence_band_eV": null, "below_conduction_band_eV": null}], "formation_energy_with_fermi_level_at_valence_band_top_eV": {"+1": -3.34, "0": 1.9, "-1": 8.4}, "formation_energy_with_fermi_level_in_mid_gap_eV": 0.71, "growth_for_these_energies": {"chemical_potentials_from_elements_at_0_K_eV": {"Ba": -4.59, "Rb": -1.93}, "in_equilibrium_with": ["solid PH₃ from our own calculations", "solid Rb₂HPO₃ (structure by analogy)", "solid RbH₂PO₄ from the Materials Project", "solid Ba₂P₂O₇ from the Materials Project", "solid RbPO₃ from the Materials Project"]}, "unpaired_electrons": {"+1": 0, "0": 1, "-1": 0}, "capture_of_a_carrier": {"charge_before": 0, "captures": "hole", "zero_phonon_line_eV": 5.23, "relaxation_energy_eV": 3.79, "mean_phonon_energy_meV": 89, "huang_rhys_factor": null, "classical_barrier_to_nonradiative_capture_eV": 0.14, "emission_peak_if_radiative_eV": 1.44, "emission_width_at_300_K_eV": 1.41}}, "ground_state": {"method": "r²SCAN", "program": "our DFT code", "energy_above_hull_meV_per_atom": 4, "magnetic_order": "none"}, "notes_on_the_results": {"notes": ["Charges from +1 to −1 were calculated, in a supercell of 112 atoms whose images lie 11.5 Å apart. There, at one mean-value k-point, away from Γ, VASP relaxed 13 defect structures with PBEsol, and then, with r²SCAN, the best at each charge that the defect held. A relaxation stops, often at its first step in the second functional, once it is predicted to gain under 4 meV more in the first or 8 meV in the second, and that gain is counted. One that runs out of steps may have up to 50 meV left. The size correction (after Kumagai and Oba) uses a static permittivity of 4.7 to 5.6 by axis. Of two sites it is on the one that is lowest at a charge of +1, by 0.05 eV in PBEsol. Its other charges were started only there, and on another site its levels may differ.", "Aligned by the mean electrostatic potential, HSE06's valence-band top lies 0.77 eV below r²SCAN's, and its conduction-band bottom 0.25 eV above r²SCAN's, whose gap is 7.08 eV with the supercell's settings. Unless it is said below, a deep level stays put while those edges move, so its depth changes by that edge's shift.", "The formation energies and levels are from single points in our DFT code with r²SCAN, at the same k-point, on the structures that VASP relaxed: the perfect cell's and the defect's at charges of +1, 0 and −1, and also as the trapped electron distorts it. The elements' energies are our DFT code's too, as the chemical potentials are. The structures, the spins, the orbitals that decide which states count and the relaxation that follows a capture are VASP's. So are r²SCAN's own gap and band edges above, and the energy by which the perfect crystal traps a carrier, which therefore compares only roughly with the energies here.", "At the level (+1/0) the electron is localised on and around one P (one with 3 O neighbours). Its energy is taken from the orbital that it fills, in the distorted cell with that orbital empty, since r²SCAN would spread it out, and moves with the conduction-band bottom from r²SCAN to HSE06. The level (0/−1) isn't settled, since if the localised electron comes out too deep, it comes out too near the conduction band. The crossing (+1/−1) doesn't depend on that, and lies 5.87 eV above the valence-band top.", "At a charge of +1, it has 8 O at 2.71 to 3.00 Å, 4 H at 2.88 to 3.54 Å and 1 P at 3.39 Å, where Rb had 8 O at 2.90 to 3.19 Å, 4 H at 2.96 to 3.44 Å and 1 P at 3.53 Å. At a charge of −1, it has 3 H at 2.46 to 3.33 Å, 7 O at 2.72 to 3.15 Å and 1 P at 3.73 Å, where Rb had 8 O at 2.90 to 3.19 Å, 4 H at 2.96 to 3.44 Å and 1 P at 3.53 Å (of which 1 H is now 3.43 Å away and 1 O is now 3.29 Å away), and lies 0.4 Å off the site, and one H atom has moved 2.0 Å off its site. At a charge of 0 the defect has the localised electron. 33% of its orbital is on one P, with 38% in all on two O and 20% on one H nearby. The P's 3 bonds to O, of 1.50 to 1.59 Å, lengthen by between 0.04 and 0.18 Å. The P moves 0.30 Å relative to those neighbours. Another bond of 1.00 Å, between one H and one O, lengthens by 0.56 Å.", "By these energies the crystal can't form from H₂ and O₂ at 1000 K and 1 bar (−0.71 eV for H and −1.10 eV for O), so, of the growths that its competing phases allow, the one that needs the least of those gases is taken, whether or not it is the best. These energies put the crystal 4 meV per atom above its competing phases of other formulas, which is within the functional's error, so it is taken as level with them, which narrows the chemical potentials' range or fixes them.", "At a charge of 0 the defect can capture a hole from the valence-band top, which frees 5.23 eV. The atoms then move, by 6.4 amu^½ Å in mass-weighted distance, and give 3.79 eV to phonons, so the emission peaks at 1.44 eV. Of that relaxation, 0.46 eV is the correction for the cell's size, mostly for the ions' polarisation beyond it. The motion and its forces are only those within the cell. By the forces that set off that motion, the phonons' mean energy is 89 meV, and so the Huang–Rhys factor is 42. That makes the band 1.37 eV wide at half its height in the cold, and 1.41 eV at 300 K. The two states' parabolas cross 0.14 eV up, which is the classical barrier to capture without light. Any error in HSE06's gap passes into these energies. Stiff modes rule the phonons' mean energy, and far softer ones the atoms' motion, so that Huang–Rhys factor can't be trusted. The hole is taken from its band's edge, though by this method it first traps itself in this crystal, by 1.53 eV, which would lower the zero-phonon line by as much. In our tests in GaN, this method's emission peaks were 0.15 to 0.9 eV too low.", "By this method an electron also traps itself in the perfect crystal, by 2.18 eV, so no more than the rest of its depth binds it to the defect.", "These numbers aren't settled, and are only for information. Counted from the valence-band top, the runs put the level (0/−1) at 6.51 eV.", "With the Fermi level less than 3.34 eV above the valence-band top its energy is below zero, so it would form until it had pushed the Fermi level back.", "The charge 0 may not be stable, since its electron moves with a band edge that may lie far beyond HSE06's. Only the nearest neighbours are listed, so longer bonds may be left out. HSE06 often makes so wide a gap too narrow, by a few tenths of an eV or, in the widest, by over 2 eV, so levels may lie further from one edge or both than is given, and one just inside the true gap may be missed. The edges' error also passes into the formation energies of charged states, and of those with a shallow or localised carrier."]}, "run_times": {"this_property": ["Our DFT code, r²SCAN single point (56 atoms, 12 k-points): 10 s on 16 vCPUs (AMD EPYC).", "Our DFT code, HSE06 single point with band energies (56 atoms, 12 k-points, bands at 2 k-points): 3.8 min on 32 vCPUs (AMD EPYC).", "Our DFT code, r²SCAN single point with band energies (56 atoms, 24 k-points, bands at 4 k-points): 12 s on 16 vCPUs (AMD EPYC).", "Our DFT code, r²SCAN DFPT Γ-point phonons, permittivity and Born charges with their ground state (56 atoms, 12 k-points, further k-points of its own for the field's response): 2.8 min on 16 vCPUs (AMD EPYC).", "pydefect, finite-size charge corrections, 21 runs: 2 to 4 s each on 4 vCPUs, summing to 57 s.", "Our DFT code, r²SCAN single point, 5 runs (112 atoms, 1 k-point): from 68 s to 5.2 min (charged cell) on 4 vCPUs (Intel Xeon), summing to 12 min.", "Our DFT code, r²SCAN single point with band energies (56 atoms, 24 k-points, bands at 12 k-points): 1.7 min on 4 vCPUs (Intel Xeon).", "Its runs, timed or not, include those on the perfect crystal, and any on an element, but not those behind its hull of competing phases."]}}